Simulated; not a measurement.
{"formula": "Ta2V3W6", "space_group": "C2/m", "property": "orbital make-up of the electronic states", "method": {"name": "r²SCAN, with Löwdin's projections of the states", "program": "our DFT code", "known_error": "In our tests on 61 crystals, our DFT code and VASP agreed within 0.05 eV on a centre and 1 point on a share nine times in ten, but another choice of orbitals often changes a share by 10 to 60% of itself, and typically moves a centre by 0.1 eV, or by 0.3 for an early metal's d and 0.7 for a metal's p."}, "notes": ["Our DFT code projects the states on free atoms' orbitals, made orthogonal by Löwdin's method, and our own script averages over energy, so counts and shares are approximate.", "A shell's centre is the mean energy of the middle 80% of its filled states, over all its element's atoms, and its marks are the means around their 10% and 90% points. Its count includes its share of the bonds, so a formally empty shell has one too.", "Energies are from the Fermi level, and states are counted down to −17 eV. A shell may have gaps between its marks, so its centre is a mean and needn't be a level. Weight in a distant band can pull a mark far out, and the centre too.", "Densities of states are of both spins, and are converged to about 5%, except beside narrow peaks and in dips. Those at the Fermi level are averaged over about 0.1 eV, so beside a steep edge they take in its tail.", "The rest of the states lies in shells that aren't named, such as most elements' outer s, or in no orbital, as between the atoms. Most metals' empty p shells aren't projected on, so their neighbours' counts and shares take in part of that weight.", "These states are calculated without spin–orbit coupling, which would split Ta 5d and W 5d.", "The remaining notes are on the crystal's structure and ground state.", "r²SCAN can give a metal moments that are too large, or that the real one lacks, and can choose the wrong order."], "caution": "The crystal's structure or ground state is in some doubt; see the notes after the results.", "values": {"filled_shells": {"Ta 5d": {"electrons_per_atom": 4.1, "centre_eV": -2.05, "lower_mark_eV": -4.3, "upper_mark_eV": -0.5}, "V 3d": {"electrons_per_atom": 3.9, "centre_eV": -1.5, "lower_mark_eV": -3.7, "upper_mark_eV": -0.3}, "W 5d": {"electrons_per_atom": 5.0, "centre_eV": -2.49, "lower_mark_eV": -4.5, "upper_mark_eV": -0.8}}, "states_at_the_fermi_level_per_eV_per_atom": 0.64, "mean_states_per_eV_per_atom_in_ranges_from_the_fermi_level": {"−1.5 to 0 eV": 1.22, "−0.3 to 0 eV": 0.85, "0 to 0.3 eV": 0.52, "0 to 1.5 eV": 0.52}, "shares_at_the_fermi_level_percent": {"V 3d": 37, "W 5d": 30, "Ta 5d": 16, "the rest": 17}, "states_at_the_fermi_level_per_eV_per_atom_of_its_element": {"Ta 5d": 0.57, "V 3d": 0.86, "W 5d": 0.35}}, "structure": {"cell": {"a": 28.269, "b": 4.42, "c": 2.746, "beta": 93.67}, "sites": [["Ta", "4i", 0.4536, 0, 0.6372], ["V", "2a", 0, 0, 0], ["V", "4i", 0.1836, 0, 0.4549], ["W", "4i", 0.0941, 0, 0.7325], ["W", "4i", 0.272, 0, 0.1846], ["W", "4i", 0.3606, 0, 0.9115]], "relaxed_in": "r²SCAN", "starting_structure": "a calculated one from the Alexandria database"}, "ground_state": {"method": "r²SCAN", "program": "our DFT code", "energy_above_hull_meV_per_atom": 69, "magnetic_order": "ferromagnetic", "kind_of_order_is_decided_in_this_method": false}, "notes_on_the_results": {"notes": ["Within 1.5 eV of the Fermi level the density of states, per eV and atom and averaged over about 0.1 eV, is highest (1.51) at −1.00 eV. It stays above half of that from −2.68 to −0.08 eV, which reaches beyond those 1.5 eV. Within 1.5 eV of the Fermi level it is lowest (0.40) at +0.60 eV.", "The remaining notes are on the crystal's structure and ground state.", "The magnetic order is undecided, since the lowest states are too close to rank with confidence."]}, "run_times": {"this_property": ["Our DFT code, r²SCAN single point with density of states (11 atoms, 832 k-points, 5,400-point k-mesh for the density of states, spin-polarised): 3.1 min on 16 vCPUs (AMD EPYC)."]}}